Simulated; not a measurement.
{"formula": "YNp5P6", "space_group": "C2/m", "property": "plasma frequency and Fermi velocity", "method": {"name": "r²SCAN", "program": "The DFT code and BoltzTraP2 26.3.1", "known_error": "In our tests on 28 metals, its plasma frequencies missed the measured ones by 13% in the median and were mostly too high, most of all in the magnets Fe and FeSn, at 1.7 and 2.6 times the measured."}, "notes": ["BoltzTraP2 interpolated the bands from 1567 irreducible k-points. The sums over the Fermi surface are at 300 K, without spin–orbit coupling. The plasma frequency is Drude's, unscreened. All electrons are taken to have one mean free path λ, which isn't calculated. Correlations that make electrons heavier are left out.", "In reality an actinide's 5f bands are much changed by spin–orbit coupling and by correlation, which are left out, so these figures are only a rough guide wherever those bands reach the Fermi level.", "These are the figures of the magnetic order that is given, and can change much with that order.", "The remaining notes are on the crystal's structure and ground state.", "A partly filled 5f shell has several states in r²SCAN, and a calculation can end in one that is up to 0.1 eV per atom above the lowest, with another gap and another ranking of the magnetic orders. In our tests, r²SCAN's volumes for metals with moments on uranium, plutonium or americium ran from 6% too small to 15% too large.", "The ground state's moments on neptunium are the spins alone, without the orbital moments that spin–orbit coupling brings. The real moments on neptunium, and their order, may be quite different, and in many such metals they vanish.", "DFT can miss strong correlation in the 5f bands of neptunium, so the real states at the Fermi level may be quite different.", "r²SCAN can give a metal moments that are too large, or that the real one lacks, and can choose the wrong order."], "values": {"plasma_frequency_eV": 2.22, "rms_fermi_velocity_1e5_m_per_s": 4.42, "resistivity_times_mean_free_path_1e-16_ohm_m2": 47.2, "lowest_plasma_frequency_eV": 2.11, "highest_plasma_frequency_eV": 2.37, "resistivity_times_mean_free_path_along_best_axis_1e-16_ohm_m2": 40.3, "resistivity_times_mean_free_path_along_worst_axis_1e-16_ohm_m2": 53.9, "spin_polarisation_of_current_percent": -13}, "structure": {"cell": {"a": 6.973, "b": 12.302, "c": 7.087, "beta": 109.84}, "sites": [["Y", "2a", 0, 0, 0], ["Np", "2d", 0, 0.5, 0.5], ["Np", "4g", 0, 0.3326, 0], ["Np", "4h", 0, 0.166, 0.5], ["P", "4i", 0.2505, 0, 0.7509], ["P", "8j", 0.2499, 0.3338, 0.7509]], "relaxed_in": "r²SCAN", "starting_structure": "a calculated one from the Alexandria database"}, "ground_state": {"method": "r²SCAN", "program": "dft", "energy_above_hull_meV_per_atom": 0, "magnetic_order": "ferromagnetic"}, "notes_on_the_results": {"notes": ["The plasma frequency is 2.37 eV at 4° from the normal to the bc plane, 2.16 at 4° from c and 2.11 along b, with a root mean square of 2.22.", "The resistivity times λ is 40.3 × 10⁻¹⁶ Ω m² at 5° from the normal to the bc plane, 49.4 at 5° from c and 53.9 along b, with a harmonic mean of 47.2.", "The mean plasma frequency is 1.46 eV for the majority spin and 1.67 eV for the minority spin, which add in squares. In these sums the two spins have 0.16 and 0.07 states per eV and atom, with root-mean-square velocities of 3.52 and 5.92 × 10⁵ m/s. With one relaxation time, the current's spin polarisation is 13%, in favour of the minority spin.", "The remaining notes are on the crystal's structure and ground state.", "Spin–orbit coupling takes the ground state's density of states at the Fermi level from 0.23 to 0.32 per eV per atom."]}, "run_times": {"this_property": ["r²SCAN single point with band energies, 11 runs (12 atoms, 288 k-points, spin-polarised): from 2.2 min (bands at 297 k-points) to 15 min (bands at 391 k-points) on 16 vCPUs, summing to 53 min.", "BoltzTraP2, band interpolation and Boltzmann transport, 4 runs (12 atoms): from 5 s (12 bands, 595 irreducible k-points) to 15 s (12 bands, 1,567 irreducible k-points) on 4 vCPUs (AMD EPYC), summing to 36 s.", "Together these used 14 vCPU-hours."]}}